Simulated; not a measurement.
{"formula": "VO2", "space_group": "Imm2", "property": "Bader charges", "method": {"name": "r²SCAN+U (U = 1 eV on V), with Bader's analysis of the density", "program": "our DFT code", "known_error": "In our tests on over 100 crystals, our DFT code's and VASP's mean charges of an element differed by 0.01 e in the median, and by about 0.3 e at most, in perchlorates, where our DFT code's match a calculation with all the electrons."}, "notes": ["Sites are numbered by element in the order of the structure's list, and are given only where an element's atoms differ by 0.05 e or more.", "A Bader charge is not an oxidation state: in a salt it's usually smaller, and in an alloy it also counts how the atoms share the space.", "Our own script averages the atoms' charges, and gives any maximum of the density on a bond between two like atoms of a non-metal or metalloid to those atoms.", "The remaining notes are on the crystal's structure and ground state.", "r²SCAN+U can choose the wrong magnetic order, or give one to a crystal that really has none.", "A U can give moments to a compound with one d electron that really has none, as it does the metal SrVO₃, and VO₂, whose ions really pair.", "With a U, an order of the d orbitals can distort a crystal far more than it really does."], "caution": "The crystal's structure or ground state is in some doubt; see the notes after the results.", "values": {"mean_charges_e": {"V": 2.19, "O": -1.09}, "charges_of_unlike_sites_e": {"V1": 2.11, "V2": 2.26, "V3": 2.19, "O1": -1.25, "O2": -1.21, "O3": -1.23, "O4": -0.95, "O5": -0.96}, "mean_basin_volumes_Å3": {"V": 7.1, "O": 13.0}}, "structure": {"cell": {"a": 3.789, "b": 8.419, "c": 8.45}, "sites": [["V", "2a", 0, 0, 0], ["V", "2a", 0, 0, 0.4049], ["V", "4d", 0, 0.2954, 0.7015], ["O", "2b", 0, 0.5, 0.5465], ["O", "2b", 0, 0.5, 0.848], ["O", "4d", 0, 0.1523, 0.1945], ["O", "4d", 0, 0.1556, 0.5311], ["O", "4d", 0, 0.1598, 0.8472]], "relaxed_in": "r²SCAN+U (U = 1 eV on V)", "starting_structure": "a calculated one from the Materials Project"}, "ground_state": {"method": "r²SCAN+U", "program": "our DFT code", "energy_above_hull_meV_per_atom": 29, "magnetic_order": "antiferromagnetic"}, "notes_on_the_results": {"notes": ["The remaining notes are on the crystal's structure and ground state.", "The crystal's relaxation began in space group I4/mmm with 12 atoms in the primitive cell, and didn't keep that symmetry.", "The crystal lies 29 meV per atom above another structure of this formula, one from our own calculations in space group P2_1/c.", "Another structure of this formula, a measured one (COD 3000344) in space group P2_1/c, lies 20 meV per atom below the crystal."]}, "run_times": {"this_property": ["Our DFT code, r²SCAN+U single point with Bader charges (24 atoms, 180 k-points, spin-polarised): 65 s on 16 vCPUs (AMD EPYC)."]}}